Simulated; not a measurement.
{"formula": "K3Ag3As2", "space_group": "R-3m", "property": "point defect", "of": {"defect": "interstitial H"}, "method": {"name": "r²SCAN+rVV10 supercell at one k-point, searched from several starting structures in PBEsol, corrected for its size, and set against HSE06's band edges", "program": "VASP 6.6.1, with our DFT code for the band edges and the permittivity, and pydefect 0.10.1 for the correction", "known_error": "Hydrogen's levels were 0.07 eV from measured ones on average in eight semiconductors; formation energies were 0.5 eV off for Schottky and Frenkel pairs, nearly all in halides, and a like calculation of neutral oxygen vacancies was 0.8 eV off."}, "notes": ["Charges from +1 to −1 were calculated, in a supercell of 48 atoms whose images lie 11.5 Å apart. There, at one mean-value k-point, away from Γ, VASP relaxed eleven defect structures with PBEsol, and then, with r²SCAN+rVV10, the best at each charge that the defect held. A relaxation stops, often at its first step in the second functional, once it is predicted to gain under 4 meV more in the first or 8 meV in the second, and that gain is counted. One that runs out of steps may have up to 50 meV left. The size correction (after Kumagai and Oba) uses a static permittivity of 11.6 to 11.9 by axis.", "H₂ is taken as no richer than at 1000 K and 1 bar, and all else is at 0 K.", "Only its likeliest places were calculated, so a lower one may have been missed. Only the nearest neighbours are listed, so longer bonds may be left out.", "The remaining notes are on the crystal's structure and ground state.", "The gap in r²SCAN+rVV10 is typically 20 to 30% too narrow, by our tests."], "values": {"host_band_gap_eV": 1.64, "stable_charges": [1, -1], "transition_levels": [{"charges": "+1/-1", "above_valence_band_eV": 1.2, "below_conduction_band_eV": 0.44}], "formation_energy_with_fermi_level_at_valence_band_top_eV": {"+1": 0.59, "0": 1.93, "-1": 2.99}, "formation_energy_with_fermi_level_in_mid_gap_eV": 1.41, "growth_for_these_energies": {"favours_the_defect": "most", "chemical_potentials_from_elements_at_0_K_eV": {"H": -0.71}, "in_equilibrium_with": ["H₂ gas at 1000 K and 1 bar"]}, "capture_of_a_carrier": {"charge_before": -1, "captures": "hole", "zero_phonon_line_eV": 1.07, "relaxation_energy_eV": 0.16, "mean_phonon_energy_meV": null, "huang_rhys_factor": null, "classical_barrier_to_nonradiative_capture_eV": null, "emission_peak_if_radiative_eV": 0.91, "emission_width_at_300_K_eV": 0.21}}, "structure": {"cell": {"a": 5.909, "c": 21.313}, "sites": [["K", "3a", 0, 0, 0], ["K", "6c", 0, 0, 0.4089], ["Ag", "9d", 0.5, 0, 0.5], ["As", "6c", 0, 0, 0.2557]], "relaxed_in": "r²SCAN+rVV10", "starting_structure": "a measured one from the Crystallography Open Database"}, "ground_state": {"method": "r²SCAN+rVV10", "program": "our DFT code", "energy_above_hull_meV_per_atom": 0, "magnetic_order": "none"}, "notes_on_the_results": {"notes": ["Aligned by the mean electrostatic potential, HSE06's valence-band top lies 0.26 eV below r²SCAN+rVV10's, and its conduction-band bottom 0.10 eV above r²SCAN+rVV10's, whose gap is 1.28 eV with the supercell's settings. Unless it is said below, a deep level stays put while those edges move, so its depth changes by that edge's shift.", "The level (+1/−1) takes more than one electron at once (negative U), and there the charge 0 lies 0.13 eV higher.", "At a charge of +1, it has 1 As at 1.60 Å. At a charge of −1, it has 2 Ag at 1.89 Å and 2 K at 2.48 to 2.53 Å.", "At a charge of −1 the defect can capture a hole from the valence-band top, which frees 1.07 eV. The atoms then move, by 1.6 amu^½ Å in mass-weighted distance, and give 0.16 eV to phonons, so the emission peaks at 0.91 eV. Of that relaxation, 0.08 eV is the correction for the cell's size, mostly for the ions' polarisation beyond it. The motion and its forces are only those within the cell. They relax too little within the cell for the phonons' energy to be told from noise, but by a classical estimate the band is 0.21 eV wide at half its height at 300 K. As it came, that energy is 65 meV, for a Huang–Rhys factor of 2.4, which is only for information. The two states' parabolas cross 1.3 eV up, which is the classical barrier to capture without light. Any error in HSE06's gap passes into these energies. This capture is at the level (0/−1), 1.07 eV above the valence-band top and 0.57 eV below the conduction-band bottom. That isn't among the levels above, since the state at a charge of 0 misses being stable by 0.13 eV where it comes nearest. In that state, with one unpaired electron and 62% of the atoms' spin on one H, two Ag and two As, it has 2 Ag at 1.83 Å and 2 K at 2.57 to 2.71 Å. With so little relaxation the barrier can't be told from noise either. In our tests in GaN, this method's emission peaks were 0.15 to 0.9 eV too low."]}, "run_times": {"this_property": ["Our DFT code, r²SCAN single point, 2 runs (8 atoms): 6 s (50 k-points) and 6 s (196 k-points) on 4 vCPUs (AMD EPYC).", "Our DFT code, r²SCAN single point with band energies, 2 runs (8 atoms, 50 k-points): 4 s (bands at 12 k-points) and 7 s (bands at 48 k-points) on 4 vCPUs (AMD EPYC).", "Our DFT code, HSE06 single point with band energies (8 atoms, 108 k-points, bands at 2 k-points): 78 s on 16 vCPUs (AMD EPYC).", "Our DFT code, r²SCAN single point with band energies (8 atoms, 108 k-points, bands at 4 k-points): 8 s on 4 vCPUs (AMD EPYC).", "Our DFT code, r²SCAN DFPT Γ-point phonons, permittivity and Born charges with their ground state (8 atoms, 128 k-points, further k-points of its own for the field's response): 62 s on 16 vCPUs (AMD EPYC).", "pydefect, finite-size charge corrections, 16 runs: 2 to 3 s each on 4 vCPUs, summing to 38 s.", "Its runs, timed or not, include those on the perfect crystal, and any on an element, but not those behind its hull of competing phases."]}}